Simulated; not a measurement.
{"formula": "Sc2FeSi2", "space_group": "C2/m", "property": "pair of antisites", "of": {"defect": "Fe and Si on each other's sites", "charge": 0}, "method": {"name": "r²SCAN supercell, relaxed in a fixed cell", "program": "dft", "known_error": "It wasn't checked against measurement; in our tests larger cells changed it by up to 0.52 eV, and may change it by more where the two atoms aren't neighbours or leave their sites."}, "notes": ["Two nearby atoms of unlike elements, from among Fe, Sc and Si, were exchanged in an antiferromagnetic supercell of 60 atoms that repeats every 10.3 Å, and all atoms were relaxed in the fixed cell.", "An element's sites are numbered in the order in which the structure lists them.", "The remaining notes are on the crystal's structure and ground state.", "r²SCAN can give a metal moments that are too large, or that the real one lacks, and can choose the wrong order."], "caution": "The crystal's structure or ground state is in some doubt; see the notes after the results.", "structure": {"cell": {"a": 9.896, "b": 3.986, "c": 9.471, "beta": 118.22}, "sites": [["Sc", "4i", 0.0028, 0, 0.3282], ["Sc", "4i", 0.1859, 0, 0.1066], ["Fe", "4i", 0.2741, 0, 0.633], ["Si", "4i", 0.3556, 0, 0.4347], ["Si", "4i", 0.4893, 0, 0.1219]], "relaxed_in": "r²SCAN", "starting_structure": "a calculated one from the Materials Project"}, "values": {"energy_to_exchange_two_nearby_atoms_eV": 1.97}, "ground_state": {"method": "r²SCAN", "program": "dft", "energy_above_hull_meV_per_atom": 0, "magnetic_order": "antiferromagnetic"}, "notes_on_the_results": {"notes": ["The cheapest pair that stays exchanged is Fe–Si1 (2.28 Å), whose exchange takes 1.97 eV.", "The mean distance to the atoms that were nearest to each site goes from 2.34 to 2.44 Å with Si on Fe's site (3 Si and 1 Fe, which end at 2.29 to 2.63 Å) and from 2.37 to 2.34 Å with Fe on Si1's site (2 Si and 2 Fe).", "The exchanged atoms' moments: Fe +2.4 μB, against −1.9 on its own site. Each is counted in a sphere whose size follows the atom's shortest bond, so part of a change can come from that. It has a net moment of 3.93 μB.", "A learned potential (PET-OMat) gave DFT its first guesses, and found no other low minimum by pushing the atoms around this pair, leaving aside any in which it goes back. Also relaxed: Fe–Si1 (2.30 Å), 0.36 eV higher; Fe–Si2 (2.39 Å), 0.47 eV higher; Fe–Si1 (2.37 Å), 0.57 eV higher. That comparison is only on the relaxation's coarser k-points. Sc2–Si2 (2.83 Å) and Sc2–Si2 (2.85 Å) don't count, since on relaxing one of the two atoms goes back to its own site. Further pairs were relaxed only with that potential, which puts Fe–Sc2 (3.02 Å), Fe–Sc2 (3.07 Å), Fe–Sc1 (2.90 Å) and 12 more higher, though it can misrank them.", "The remaining notes are on the crystal's structure and ground state.", "In its magnetic order, a distortion shifts atoms by up to 0.03 Å, which is averaged out in the structure that is given."]}, "run_times": {"this_property": ["The learned potential PET-OMat, relaxations of a supercell with an antisite pair (60 atoms, 21 defect positions): 42 s on 16 vCPUs (AMD EPYC).", "r²SCAN relaxation in a fixed cell, 9 runs (60 atoms, 3×3×3 k-mesh, spin-polarised): from 2.4 min (4 steps) to 9.2 min (16 steps) on 16 vCPUs (AMD EPYC), summing to 49 min.", "r²SCAN single point, 11 runs (spin-polarised): from 16 s (20 atoms, 81 k-points) to 11 min (60 atoms, 180 k-points) on 16 vCPUs (AMD EPYC), summing to 35 min.", "Together these used 23 vCPU-hours.", "Its runs, timed or not, include those on the perfect crystal."]}}